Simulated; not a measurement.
{"formula": "Rb2PtBr2F4", "space_group": "I4/mmm", "property": "band gap", "method": {"name": "HSE06, without phonons or spin–orbit coupling, but for the values that name the coupling", "program": "dft", "known_error": "We have no test on such crystals, and in our tests on nine compounds of Pd, Pt or Ir without moments, none an oxide, fluoride or chloride, HSE06 missed the measured gap by 0.3 eV on average, either way."}, "notes": ["If this gap lies between the filled and the empty d levels of Pt, excitations within that shell can absorb light far below it.", "The change that spin–orbit coupling makes to the gap is from HSE06 made self-consistent with it.", "Coordinates of k are in the reciprocal axes of the conventional cell."], "values": {"band_gap_eV": 2.75, "gap_type": "direct", "valence_top_at": "zone-boundary point k = (0, 0, 1)", "conduction_bottom_at": "zone-boundary point k = (0, 0, 1)", "least_direct_gap_eV": 2.75, "band_gap_with_spin_orbit_eV": 2.57, "least_direct_gap_with_spin_orbit_eV": 2.57}, "structure": {"cell": {"a": 6.909, "c": 8.39}, "sites": [["Rb", "4d", 0, 0.5, 0.25], ["Pt", "2a", 0, 0, 0], ["Br", "4e", 0, 0, 0.2929], ["F", "8h", 0.2005, 0.2005, 0]], "relaxed_in": "r²SCAN", "starting_structure": "a calculated one from the Alexandria database"}, "ground_state": {"method": "r²SCAN", "program": "dft", "energy_above_hull_meV_per_atom": 47, "band_gap_eV": 1.74, "band_gap_with_spin_orbit_eV": 1.52, "magnetic_order": "none"}, "run_times": {"this_property": ["HSE06 single point with band energies (9 atoms, 75 k-points, bands at 4 k-points): 21 s on 16 vCPUs (Intel Xeon).", "HSE06 single point (9 atoms, 16 k-points): 4 s on 16 vCPUs (Intel Xeon).", "HSE06+SOC single point (9 atoms, 16 k-points): 32 s on 16 vCPUs (Intel Xeon).", "Together these used 15 vCPU-minutes."]}}